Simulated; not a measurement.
{"material": "amorphous Al₉₅Zr₅ oxide", "family": "amorphous high-κ oxides", "design": {"base": "Al", "second": "Zr", "second_percent": 5, "third": null, "third_percent": 0, "fourth": null, "fourth_percent": 0, "nitrogen": 0}, "nominal_atomic_percent": {"Al": 37.62, "O": 60.4, "Zr": 1.98}, "method": "The learned potential PET-MAD-S 1.6 cooled 6 melts of about 101 atoms (starting temperature 3200 to 3300 K) at 70 to 73 K/ps, with its pressure corrected to DFT's, to 45% of their starting temperature, and then to 300 K in a few ps. r²SCAN+rVV10 then relaxed each glass's atoms and volume at 0 K. Springs kept the hot anions from pairing. So fast a quench leaves more disorder than a real glass has, and the composition may really crystallise or unmix. VASP then calculated the cells in r²SCAN+rVV10 at one k-point, without spin. A cell counts as relaxed if no force is over 0.15 eV/Å. A learned potential proposes how the ions follow a strain or a field, and directions in which it slides are pinned. That can leave one cell's modulus a fifth too high. The moduli are Voigt's averages, an upper bound. Neighbours are counted within 1.32 times the cation's usual distance to its three nearest anions, and their means are over the cations. The mean bond length averages each kind of bond's median. The formation energy is from the elements' crystals and molecules, whose runs had their own cutoff and k-meshes, with no correction. The electrons' responses are plain r²SCAN's. The spectrum is of independent electrons on a finer mesh, with the empty bands raised by HSE06's shift. Tauc's line is fitted where α is 30,000 to 100,000 per cm, and no gap is given where it ends well below the cells' lowest transitions. The index is at 633 nm, from ε∞ in a finite field, with that spectrum's dispersion.", "check_against_measurements": {"summary": "Against measurements on dense films and bulk glasses of oxides and oxynitrides, this method's mean error, and its root-mean-square error in a change, were: density 1% low and 5% (45 cases); Young's modulus 18% low and 21% (29 cases); index 1% high and 3% (34 cases); dielectric constant κ 3% low and 37% (76 cases); Tauc gap 13% low and 23% (31 cases, and 1 with no value). Over amorphous materials of all sorts, they were 1% high and 2% for 50 bond lengths, and 1% high and 13% for 53 coordination numbers. No formation energy or thermal conductivity was compared.", "properties": {"density": {"bar": "met", "least_change_taken_as_resolved": "12%"}, "Young's modulus": {"bar": "missed, with an error in a change of 21% (23% among films), against a bar of 11% and 64% for predicting no change", "least_change_taken_as_resolved": "26%"}, "refractive index": {"bar": "missed, with an error in a change of 4.1% among films, against a bar of 3.5% and 19% for predicting no change", "least_change_taken_as_resolved": "7%"}, "dielectric constant κ": {"bar": "missed, with an error in a change of 37% (45% among films), against a bar of 15% and 90% for predicting no change", "least_change_taken_as_resolved": "57%"}, "Tauc gap": {"bar": "missed, with an error in a change of 23%, against a bar of 9% and 39% for predicting no change", "least_change_taken_as_resolved": "26%"}, "mean bond length": {"bar": "missed, with an error in a change of 2.7% among films, against a bar of 2% and 22% for predicting no change", "least_change_taken_as_resolved": "4%"}, "mean coordination number": {"bar": "missed, with an error in a change of 13% (15% among films), against a bar of 10% and 69% for predicting no change", "least_change_taken_as_resolved": "17%"}}}, "density_g_per_cm3": {"mean": 3.32, "standard_error": 0.037, "cells": 6}, "youngs_modulus_gpa": {"mean": 167.389, "standard_error": 6.943, "cells": 6}, "refractive_index": {"mean": 1.712, "standard_error": 0.003, "cells": 4}, "static_dielectric_constant": {"mean": 9.561, "standard_error": 0.238, "cells": 4}, "tauc_gap_ev": {"mean": 5.802, "standard_error": 0.153, "cells": 4}, "mean_coordination": {"mean": 4.675, "standard_error": 0.066, "cells": 6}, "mean_bond_length_angstrom": {"mean": 1.833, "standard_error": 0.004, "cells": 6}, "formation_energy_ev_per_atom": {"mean": -3.247, "standard_error": 0.004, "cells": 6}, "reuss_lower_bound_on_youngs_modulus_gpa": 156.392, "neighbours": {"Al": {"O": {"number": 4.596, "median_distance_angstrom": 1.813}}, "O": {"Al": {"number": 2.863, "median_distance_angstrom": 1.813}, "Zr": {"number": 0.202, "median_distance_angstrom": 2.126}}, "Zr": {"O": {"number": 6.167, "median_distance_angstrom": 2.126}}}, "spectrum": {"note": "Near and below the gap it includes the defect states that so fast a quench leaves.", "photon_energy_ev": [4.8, 5.3, 5.8, 6.3, 6.8, 7.3, 7.8, 8.3, 8.8], "epsilon_2": [0.0, 0.0, 0.023, 0.137, 0.468, 0.796, 0.997, 1.18, 1.383]}, "notes_on_the_results": {"remarks": ["HSE06's highest filled and lowest empty levels at Γ, which may be a defect's, lie 5.63, 5.53, 5.70, 5.25 eV apart in the cells. It puts the six levels on each side of the gap 1.23 eV further apart, on average, than r²SCAN does.", "Tauc's line is fitted to the cells' mean r²SCAN spectrum of independent electrons, raised by that much, where α is 30,000 to 100,000 cm⁻¹. α first reaches 10,000 cm⁻¹ at 6.10 eV and 100,000 cm⁻¹ at 6.95 eV.", "The cells' own indices are 1.704, 1.720, 1.713, 1.709, and those cells' mean density is 3.342 g/cm³."]}, "run_times": ["melt and quench on the learned potential PET-MAD-S 1.6 (with VASP's single points, to correct its pressure), 6 runs (101 atoms): 2,758 to 4,601 s each on 4 vCPUs (AMD EPYC, Intel Xeon).", "r²SCAN+rVV10 relaxation in VASP, 6 runs (101 atoms): 164 to 343 s each on 16 vCPUs (AMD EPYC, Intel Xeon).", "r²SCAN response to a field in VASP, 4 runs (101 atoms): 673 to 892 s each on 16 vCPUs (AMD EPYC).", "r²SCAN+rVV10 force constants in VASP, 4 runs (101 atoms): 389 to 681 s each on 16 vCPUs (AMD EPYC, Intel Xeon).", "r²SCAN+rVV10 elastic constants in VASP, 6 runs (101 atoms): 510 to 913 s each on 16 vCPUs (AMD EPYC, Intel Xeon).", "HSE06 levels in VASP, 4 runs (101 atoms): 102 to 152 s each on 16 vCPUs (AMD EPYC, Intel Xeon).", "r²SCAN optical spectrum in VASP, 4 runs (101 atoms): 292 to 553 s each on 16 vCPUs (AMD EPYC, Intel Xeon)."]}